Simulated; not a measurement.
{"formula": "TaFeCoPt", "space_group": "Pmmm", "property": "optical response and colour of a metal", "method": {"name": "r²SCAN", "program": "dft", "known_error": "In our tests on 21 metals, its reflectance near 633 nm missed the measured one by 4 percentage points in the median, but by 19 to 28 in copper, TiN and AuAl₂, and in an earlier test by 38 in VN."}, "notes": ["The spectrum is that of independent particles, without local fields or spin–orbit coupling. The free electrons' damping isn't calculated, but taken as 0.1 eV. The transitions between bands are smeared by 0.1 eV, and their lifetimes, which would smooth peaks and dips, are left out.", "A reflectance is a flat surface's at normal incidence, and the colour is that of its mirror reflection in daylight. They and ε are means over polarisations. The film is free-standing and has that mean ε, and the sunlight is AM1.5G. The sphere is far smaller than the wavelength, and a value for a range is a mean over photon energy.", "These are the figures of the magnetic order that is given, and can change much with that order. The plasma energy and colour can be far off if the moments are false.", "The lowest plasmon is taken as the first energy at which ε₁ rises through zero with an ε₂ under 2, or under 5 if that zero is sharp. The strongest peak of energy loss can lie far higher. Over 8 eV ε₁ often grazes zero, so the plasmon can be many eV wide, and another zero could have counted. Its energy hasn't been tested against measurement.", "The remaining notes are on the crystal's structure and ground state.", "r²SCAN puts the magnetic metals Cr, Fe and Co too low in energy beside many of their compounds, so one that has been made can seem unstable, most of all where that element is among its competing phases.", "r²SCAN can give a metal moments that are too large, or that the real one lacks, and can choose the wrong order."], "structure": {"cell": {"a": 3.671, "b": 3.793, "c": 3.862}, "sites": [["Ta", "1a", 0, 0, 0], ["Fe", "1d", 0.5, 0, 0.5], ["Co", "1f", 0.5, 0.5, 0], ["Pt", "1g", 0, 0.5, 0.5]], "relaxed_in": "r²SCAN", "starting_structure": "a calculated one from the Alexandria database"}, "values": {"unscreened_plasma_energy_of_free_electrons_eV": 4.0, "polarisation_of_plasmon_and_onset": "none, as they are those of the mean ε", "lowest_plasmon_eV": 15.53, "interband_onset_eV": null, "reflectance_percent": {"450 nm": 59, "550 nm": 62, "633 nm": 59, "650 nm": 59}, "permittivity_at_633_nm": {"ε1": 17, "ε2": 38}, "interband_ε2": {"0.5 eV": 14, "0.75 eV": 14, "1 eV": 20, "1.25 eV": 28, "1.5 eV": 35, "2 eV": 38, "3 eV": 30, "5 eV": 8.8}, "colour_CIELAB": {"L*": 82, "a*": -2, "b*": 1, "C*": 2}, "sunlight_absorbed_by_an_opaque_piece_percent": 42, "daylight_through_a_10_nm_film_percent": 10, "width_of_hyperbolic_range_eV": 0.0, "absorption_of_a_small_sphere_in_water_um2_per_um3": {"400 to 700 nm": 7.4, "700 to 1350 nm": 2.3}, "mean_interband_ε2_from_800_to_2500_nm": 22}, "ground_state": {"method": "r²SCAN", "program": "dft", "energy_above_hull_meV_per_atom": 150, "magnetic_order": "ferromagnetic"}, "notes_on_the_results": {"notes": ["The mean ε₁ first rises through zero at 0.62 eV, but with an ε₂ of 20 that is too damped to count as a plasmon. The lowest zero that is sharp, or has little loss, is the plasmon at 15.53 eV.", "Up to 8 eV, the mean ε₂ of the transitions between bands has a local peak of 40 at 2.2 eV. It is already over 1 at 0.3 eV, the lowest energy that is looked at, so no onset is given. A clear window, in which it stays under 1 just above the plasmon, is looked for only where the plasmon lies under 5 eV.", "At 633 nm, depending on the polarisation, it reflects 58% along a, 61% along b and 59% along c, a contrast of 3 points.", "The absorption of a small sphere of it in water has no strong, clear peak between 0.5 and 5 eV, but rises to 58 μm² per μm³ by 5 eV. The sphere's plasmon needs ε₁ near −3.5 and a small ε₂.", "From 2.44 eV to 3.03 eV, ε₁ is negative for one polarisation and positive for another. But to count as hyperbolic it has to be larger in size than ε₂ in both, and no such range is 0.05 eV wide. Within that stretch it comes nearest at 2.56 eV, where ε is −2.2 + 34i along a, −0.39 + 32i along b and 2.9 + 29i along c."]}, "run_times": {"this_property": ["r²SCAN single point with independent-particle optics (4 atoms, 3,744 k-points, 1,872-point k-mesh for the optics, 73 bands, k·p interpolation between the k-points, spin-polarised): 54 s on 16 vCPUs (AMD EPYC)."]}}